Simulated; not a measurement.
{"property": "hyperfine couplings of a paramagnetic defect, as ESR and ENDOR would see them", "host": "α-quartz SiO₂", "formula": "SiO2", "defect": "a vacancy of O", "symbol": "v_O", "charge": -1, "spin_S": "1/2", "method": "Every coupling is calculated by DFT, and not measured, in the plane-wave PAW program VASP 6.6.1 (a patched build), with the tensors as in Szász, Hornos, Marsman and Gali (Phys. Rev. B 88, 075202). Each is under its method's name: the screened hybrid HSE06; DD-PBE0, an unscreened hybrid with a share of 1/ε∞ = 0.417 of exact exchange (with ε∞ from r²SCAN in our DFT code); the meta-GGA r²SCAN; or the GGA PBEsol. With less exact exchange a trapped carrier tends to spread further. The cell has 144 sites, on r²SCAN's lattice from our DFT code, with the Γ point alone, a cutoff of 400 eV and the PAW files O and Si_GW. The starting structure and the spin came from an earlier search over sites, shapes and spins, in r²SCAN and HSE06 in our DFT code. HSE06 relaxed it at that spin, aiming at forces under 0.05 eV/Å. Each method was then made self-consistent at that one structure and spin, from HSE06's orbitals. The contact term includes VASP's perturbative term for the core's polarisation at O, which VASP finds with a GGA's potential in every method. It leaves out the frozen core's polarisation at Si. The calculation is scalar-relativistic, with no spin–orbit coupling, and so has no g shift and no orbital term. It has no vibrations either. Nuclear spins, moments and abundances are from EasySpin's table, after Stone (IAEA INDC(NDS)-0658 and 0650).", "lab_check": "For nuclei other than transition-metal guests' own, the method passed its check against 73 measured couplings of 45 centres: HSE06's median error in a coupling's size was 7%, with 65 within 30%. DD-PBE0's was 7%, r²SCAN's 10% and PBEsol's 19%. HSE06's median error in 16 measured quadrupole couplings' sizes was 8%, and 58 of 71 centres had the point group of their source's model. Signs weren't checked, and many of the measured values were read from abstracts or from others' tables. Another 8 measured centres have no finished calculation.", "known_error": "In tests in HSE06 on a few centres, the largest coupling of the atom with the most spin changed by up to 7% in a cell twice as large (5 centres, in SiC, AlN, Si₃N₄ and HfO₂), by up to 3% with a higher cutoff and finer grids (9 centres), and by under 1% when relaxed further (10). In the first two of those tests, weaker couplings changed by up to 11% and 6%. All of those were at the Γ point. For five more centres in smaller cells of InGaZnO₄, In₂O₃ and ZnO, three of them at a mean-value point, the higher cutoff and finer grids changed none by over 4%. In narrower gaps the spin reaches further, and the errors are larger: for Se⁺ in Si, in PBEsol, 512 sites on a mesh changed the nearest Si's coupling by about 20%, and a weaker one by over a factor of two. Each PAW file was tested on a few small radicals or free ions, against all-electron X2C in PySCF in the same functional, with the coupling's operator by our own code. Each isotope below has VASP's error in a for the worst test with s-like spin, and for the worst with pure p or d spin, whose a comes from polarisation alone, where there was such a test. Those errors are percentages of the all-electron HSE06 value, and a positive one lies on the side away from zero. With p or d spin, much of r²SCAN's and PBEsol's difference from HSE06 in a is this error in the core's treatment, so b and the atoms' spins compare the functionals more fairly. The field gradients weren't tested in that way. Quadrupole couplings of B, Zn, Ga, Ge and In may be somewhat off. Searching 61 defects again, with three times the random moves, found a lower state at 7 of their 183 stable charges (4%).", "definitions": "Couplings are for H = S·A·I, with the state's whole spin S, and include the sign of the isotope's magnetic moment. The isotropic part a is the contact term. The axial part b is half of the dipolar principal value of largest size, so an axial tensor has a + 2b along its axis and a − b across it. At g = 2, 28.0 MHz splits a line by 1 mT. Vzz is the electric field gradient's principal value of largest size, and η is |Vxx − Vyy|/|Vzz|. In the methods other than HSE06, b and Vzz are from the principal values whose axes lie nearest to HSE06's. An atom's spin is the net spin, in electrons, of all the space that is nearer to it than to any other atom, so a vacancy's is shared among its neighbours. The parts by angular momentum are those within its PAW sphere, which misses much of a diffuse orbital and can take in some of a neighbour's. Places are in Å from the defect's middle. They and the axes are in the Cartesian frame of the primitive cell below. A small v is a vacancy.", "notes": ["The search met a lower state, at this charge or another, in which the host had rearranged further or another defect had formed. That state wasn't taken as a start."], "structure_in_HSE06": {"in_words": "A 2-fold site of O is empty. Of the host's other atoms, these have drawn together: Si–Si from 3.06 to 2.43 Å.", "atoms_as_element_x_y_z_spin": ["Si -0.51 -0.38 1.05 0.38", "Si 0.28 1.25 -0.58 0.29", "O -1.46 -1.50 0.25 0.02"]}, "spin_on_all_atoms_by_element": {"HSE06": {"O": 0.31, "Si": 0.69}, "DD-PBE0": {"O": 0.31, "Si": 0.69}, "r²SCAN": {"O": 0.32, "Si": 0.68}, "PBEsol": {"O": 0.34, "Si": 0.66}}, "isotopes": {"²⁹Si": {"I": "1/2", "γ/2π_MHz/T": -8.465, "natural_abundance_percent": 4.6832, "tests_on_radicals": {"with s-like spin": {"all_electron_a_in_HSE06_MHz": -416, "VASP's_error_percent": {"HSE06": 1, "r²SCAN": -5, "PBEsol": 2}}, "with pure p spin": {"all_electron_a_in_HSE06_MHz": -145, "VASP's_error_percent": {"HSE06": 3, "r²SCAN": -15, "PBEsol": 8}}, "VASP's_error_in_b_in_HSE06_percent": -1}}, "¹⁷O": {"I": "5/2", "γ/2π_MHz/T": -5.774, "Q_barn": -0.0256, "natural_abundance_percent": 0.038, "tests_on_radicals": {"with s-like spin": {"all_electron_a_in_HSE06_MHz": -275, "VASP's_error_percent": {"HSE06": 3, "r²SCAN": 15, "PBEsol": 6}}, "with pure p spin": {"all_electron_a_in_HSE06_MHz": -58.8, "VASP's_error_percent": {"HSE06": 5, "r²SCAN": 69, "PBEsol": 19}}, "VASP's_error_in_b_in_HSE06_percent": 2}}}, "about_the_shells": "No symmetry was imposed on the runs. The approximate point group has those of the crystal's operations that keep the nearby atoms within 0.07 Å (0.2 Å in a flexible network, if its bonds match), and the main spins and their couplings within 15%, in HSE06 or on a mesh if one was run. Spins and tensors are averaged over it, since the supercell and its k-point often have less symmetry than the defect. Where they split like nuclei by more than that, the group found is too low. A shell is the nuclei of one element that lie about as far from the defect's middle and whose principal values match within about 5% of the largest, by symmetry or by chance. Its values are their mean, and its place, neighbours and axis are those of one of them. Only the defect's own atoms, those with the most spin and the most strongly coupled are given, and none that lies nearly as close to the defect's image in the next cell. The values are for one frozen structure, whose spin can be gathered on fewer atoms than ESR finds. A real centre that hops or tunnels between like distortions shows their average, and one on another of the host's sites may differ.", "approximate_point_group": "C1", "shells": [{"nucleus": "²⁹Si", "count": 1, "role": "the one with the most spin in HSE06", "place_Å": "-0.51 -0.38 1.05", "neighbours": "3 O at 1.67 to 1.70 Å and 1 Si at 2.43 Å", "spin_on_each_atom": {"HSE06": 0.379, "DD-PBE0": 0.385, "r²SCAN": 0.376, "PBEsol": 0.359}, "spin_in_its_sphere_in_HSE06": {"s": 0.07, "p": 0.077, "d": 0.019}, "isotropic_a_MHz": {"HSE06": -660, "DD-PBE0": -675, "r²SCAN": -644, "PBEsol": -613}, "axial_b_MHz": {"HSE06": -31.5, "DD-PBE0": -33.0, "r²SCAN": -31.7, "PBEsol": -27.7}, "principal_values_in_HSE06_MHz": [-723, -635, -622], "axis_of_b_in_HSE06": "1.00 0.09 0.04"}, {"nucleus": "²⁹Si", "count": 1, "place_Å": "0.28 1.25 -0.58", "from_the_nearest_atom_with_the_most_spin_Å": 2.43, "neighbours": "3 O at 1.66 to 1.70 Å and 1 Si at 2.43 Å", "spin_on_each_atom": {"HSE06": 0.291, "DD-PBE0": 0.294, "r²SCAN": 0.288, "PBEsol": 0.28}, "spin_in_its_sphere_in_HSE06": {"s": 0.063, "p": 0.061, "d": 0.014}, "isotropic_a_MHz": {"HSE06": -603, "DD-PBE0": -614, "r²SCAN": -587, "PBEsol": -567}, "axial_b_MHz": {"HSE06": -26.4, "DD-PBE0": -27.8, "r²SCAN": -27.0, "PBEsol": -23.2}, "principal_values_in_HSE06_MHz": [-655, -583, -570], "axis_of_b_in_HSE06": "0.81 0.58 0.06"}, {"nucleus": "¹⁷O", "count": 1, "place_Å": "-0.15 -1.26 2.46", "from_the_nearest_atom_with_the_most_spin_Å": 1.7, "neighbours": "2 Si at 1.58 to 1.70 Å", "spin_on_each_atom": {"HSE06": 0.078, "DD-PBE0": 0.078, "r²SCAN": 0.08, "PBEsol": 0.079}, "spin_in_its_sphere_in_HSE06": {"s": 0.012, "p": 0.041}, "isotropic_a_MHz": {"HSE06": -109, "DD-PBE0": -110, "r²SCAN": -115, "PBEsol": -110}, "core's_part_of_a_in_HSE06_MHz": 5.6, "axial_b_MHz": {"HSE06": -9.48, "DD-PBE0": -9.64, "r²SCAN": -9.81, "PBEsol": -9.03}, "principal_values_in_HSE06_MHz": [-128, -101, -99.1], "axis_of_b_in_HSE06": "-0.51 -0.46 0.73", "quadrupole_coupling_eQVzz/h_MHz": {"HSE06": -5.07, "DD-PBE0": -5.16, "r²SCAN": -4.83, "PBEsol": -4.82}, "η_in_HSE06": 0.33}, {"nucleus": "¹⁷O", "count": 1, "place_Å": "-0.48 2.05 -1.87", "from_the_nearest_atom_with_the_most_spin_Å": 3.8, "neighbours": "2 Si at 1.60 to 1.70 Å", "spin_on_each_atom": {"HSE06": 0.08, "DD-PBE0": 0.079, "r²SCAN": 0.082, "PBEsol": 0.081}, "spin_in_its_sphere_in_HSE06": {"s": 0.007, "p": 0.052}, "isotropic_a_MHz": {"HSE06": -64.7, "DD-PBE0": -65.1, "r²SCAN": -69.4, "PBEsol": -64.2}, "core's_part_of_a_in_HSE06_MHz": 8.67, "axial_b_MHz": {"HSE06": -12.2, "DD-PBE0": -12.3, "r²SCAN": -12.6, "PBEsol": -11.8}, "principal_values_in_HSE06_MHz": [-89.1, -53.3, -51.7], "axis_of_b_in_HSE06": "0.11 0.80 -0.60", "quadrupole_coupling_eQVzz/h_MHz": {"HSE06": -4.25, "DD-PBE0": -4.34, "r²SCAN": -3.99, "PBEsol": -4.01}, "η_in_HSE06": 0.46}, {"nucleus": "¹⁷O", "count": 1, "place_Å": "-2.95 1.17 -1.33", "from_the_nearest_atom_with_the_most_spin_Å": 3.74, "neighbours": "2 Si at 1.60 to 1.62 Å", "spin_on_each_atom": {"HSE06": 0.018, "DD-PBE0": 0.018, "r²SCAN": 0.018, "PBEsol": 0.018}, "spin_in_its_sphere_in_HSE06": {"s": 0.001, "p": 0.002}, "isotropic_a_MHz": {"HSE06": -9.11, "DD-PBE0": -8.54, "r²SCAN": -10.6, "PBEsol": -10.6}, "core's_part_of_a_in_HSE06_MHz": 0.26, "axial_b_MHz": {"HSE06": -0.77, "DD-PBE0": -0.78, "r²SCAN": -0.88, "PBEsol": -0.72}, "principal_values_in_HSE06_MHz": [-10.6, -8.36, -8.32], "axis_of_b_in_HSE06": "0.87 -0.24 0.43", "quadrupole_coupling_eQVzz/h_MHz": {"HSE06": -5.55, "DD-PBE0": -5.65, "r²SCAN": -5.32, "PBEsol": -5.27}, "η_in_HSE06": 0.14}, {"nucleus": "¹⁷O", "count": 1, "place_Å": "3.08 0.49 1.85", "from_the_nearest_atom_with_the_most_spin_Å": 3.79, "neighbours": "2 Si at 1.60 to 1.61 Å", "spin_on_each_atom": {"HSE06": 0.021, "DD-PBE0": 0.021, "r²SCAN": 0.021, "PBEsol": 0.022}, "spin_in_its_sphere_in_HSE06": {"s": 0.001, "p": 0.003}, "isotropic_a_MHz": {"HSE06": -8.8, "DD-PBE0": -8.38, "r²SCAN": -10.7, "PBEsol": -11.1}, "core's_part_of_a_in_HSE06_MHz": 0.32, "axial_b_MHz": {"HSE06": -0.75, "DD-PBE0": -0.77, "r²SCAN": -0.87, "PBEsol": -0.66}, "principal_values_in_HSE06_MHz": [-10.3, -8.08, -8.01], "axis_of_b_in_HSE06": "0.95 0.20 0.25", "quadrupole_coupling_eQVzz/h_MHz": {"HSE06": -5.56, "DD-PBE0": -5.65, "r²SCAN": -5.3, "PBEsol": -5.28}, "η_in_HSE06": 0.12}, {"nucleus": "¹⁷O", "count": 1, "place_Å": "-0.48 -3.21 4.19", "from_the_nearest_atom_with_the_most_spin_Å": 4.23, "neighbours": "2 Si at 1.61 to 1.63 Å", "spin_on_each_atom": {"HSE06": 0.005, "DD-PBE0": 0.005, "r²SCAN": 0.006, "PBEsol": 0.007}, "spin_in_its_sphere_in_HSE06": {"s": 0.001, "p": 0.003}, "isotropic_a_MHz": {"HSE06": -5.24, "DD-PBE0": -4.42, "r²SCAN": -6.34, "PBEsol": -7.72}, "core's_part_of_a_in_HSE06_MHz": 0.51, "axial_b_MHz": {"HSE06": -0.82, "DD-PBE0": -0.77, "r²SCAN": -0.9, "PBEsol": -0.94}, "principal_values_in_HSE06_MHz": [-6.89, -4.46, -4.37], "axis_of_b_in_HSE06": "0.00 0.79 -0.61", "quadrupole_coupling_eQVzz/h_MHz": {"HSE06": -5.23, "DD-PBE0": -5.32, "r²SCAN": -5.0, "PBEsol": -4.97}, "η_in_HSE06": 0.24}, {"nucleus": "¹⁷O", "count": 1, "place_Å": "3.07 -1.77 0.52", "from_the_nearest_atom_with_the_most_spin_Å": 3.88, "neighbours": "2 Si at 1.61 Å", "spin_on_each_atom": {"HSE06": 0.013, "DD-PBE0": 0.014, "r²SCAN": 0.014, "PBEsol": 0.014}, "spin_in_its_sphere_in_HSE06": {"s": 0.001, "p": 0.001}, "isotropic_a_MHz": {"HSE06": -5.04, "DD-PBE0": -4.62, "r²SCAN": -6.41, "PBEsol": -6.91}, "core's_part_of_a_in_HSE06_MHz": 0.15, "axial_b_MHz": {"HSE06": -0.46, "DD-PBE0": -0.48, "r²SCAN": -0.5, "PBEsol": -0.38}, "principal_values_in_HSE06_MHz": [-5.96, -4.6, -4.55], "axis_of_b_in_HSE06": "0.90 -0.41 -0.12", "quadrupole_coupling_eQVzz/h_MHz": {"HSE06": -5.56, "DD-PBE0": -5.65, "r²SCAN": -5.31, "PBEsol": -5.28}, "η_in_HSE06": 0.16}], "agreement_between_methods": {"about": "Each is against HSE06. The overlap is 1 − Σ|s − s′|/Σ(|s| + |s′|) over all atoms, and is 1 where their spins are the same. The counts and the mean are over the shells above that have a principal value of 5 MHz or more in HSE06, and the mean is of the changes' sizes, in the principal value whose axis lies nearest to that of HSE06's largest.", "DD-PBE0": {"overlap_of_the_atoms'_spins": 0.99, "shells_with_the_same_sign_of_a": "8 of 8", "same_strongest_shell": true, "mean_change_in_the_largest_principal_value_percent": 4}, "r²SCAN": {"overlap_of_the_atoms'_spins": 0.99, "shells_with_the_same_sign_of_a": "8 of 8", "same_strongest_shell": true, "mean_change_in_the_largest_principal_value_percent": 12}, "PBEsol": {"overlap_of_the_atoms'_spins": 0.97, "shells_with_the_same_sign_of_a": "8 of 8", "same_strongest_shell": true, "mean_change_in_the_largest_principal_value_percent": 15}}, "host_crystal": {"space_group": "P3_221", "primitive_cell_Å": ["4.9192 0.0000 0.0000", "-2.4596 4.2602 0.0000", "0.0000 0.0000 5.4160"], "supercell_matrix": [[-2, 1, 0], [-2, -3, 0], [2, 1, 2]], "nearest_image_Å": 13}, "run_times": ["a rough start in PBEsol or PBEsol+U, an HSE06 relaxation, and the couplings in HSE06 and then in the three other methods, in VASP (143 atoms): 4,523 s on 16 vCPUs (AMD EPYC)."]}